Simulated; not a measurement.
{"formula": "RbF", "space_group": "Fm-3m", "property": "sound speeds, the Debye temperature, and rough estimates of the thermal conductivity", "method": {"name": "Christoffel's equation for sound, starting from the crystal as relaxed in rev-vdW-DF2", "program": "VASP 6.6.1", "run_in": "rev-vdW-DF2", "by_quantity": ["Debye temperature, longitudinal speed of sound, transverse speed of sound: rev-vdW-DF2, from the elastic constants"], "in_general": "The elastic constants, from strained cells in the ground state's own method, give the speeds and the Debye temperature. Cahill's model gives the conductivity of a glass, and Slack's formula a rough one for the crystal, with no scattering calculated and the anharmonicity guessed from Poisson's ratio. In our test on 51 measured crystals, with r²SCAN's elastic constants, Slack's was typically off by a factor of 2.6, either way. The ground state's own program gives the stresses. Our own scripts fit the elastic constants to them, and apply the published formulas."}, "structure": {"cell": {"a": 5.646}, "sites": [["Rb", "4a", 0, 0, 0], ["F", "4b", 0.5, 0.5, 0.5]], "relaxed_in": "rev-vdW-DF2", "starting_structure": "a measured one from the Crystallography Open Database"}, "values": {"longitudinal_sound_speed_of_a_polycrystal_in_km/s": 3.55, "shear_sound_speed_of_a_polycrystal_in_km/s": 1.96, "Debye_mean_of_the_sound_speeds_in_km/s": 2.14, "highest_sound_speed_in_any_direction_in_km/s": 4.06, "lowest_sound_speed_in_any_direction_in_km/s": 1.61, "acoustic_impedance_of_a_polycrystal_in_MRayl": 13.7, "Debye_temperature_from_the_elastic_constants_in_K": 225, "least_lattice_thermal_conductivity_at_300_K_by_Cahill's_model_in_W/(m_K)": 0.5, "lattice_thermal_conductivity_at_300_K_by_Slack's_formula_in_W/(m_K)": 4.0}, "notes_on_the_results": {"notes": ["Sound, from the elastic constants by VASP's rev-vdW-DF2: in a polycrystal 3.55 km/s lengthwise and 1.96 in shear, from a bulk modulus of 28.9 GPa, a shear modulus of 14.8 GPa and a density of 3.85 g/cm³. Its acoustic impedance is 13.7 MRayl.", "The three waves' speeds in km/s are 4.06, 1.61 and 1.61 along a. Over all directions they range from 1.61 to 4.06.", "Debye temperature: 225 K, from a mean speed of 2.14 km/s, which is over the single crystal's directions and weights the slowest waves most.", "Cahill's model gives 0.50 W/(m K) at 300 K for the conductivity that its lattice would have as a glass, which is roughly the least that it could have.", "Slack's formula gives 4 W/(m K) at 300 K, for 2 atoms in the primitive cell and a Grüneisen parameter of 1.66, which is only guessed from Poisson's ratio, 0.28. No scattering of phonons was calculated."]}, "run_times": {"this_calculation": ["The learned potential PET-OMat, finite-difference Hessian to precondition DFT's relaxation, 2 runs (2 atoms): 1 s each on 4 vCPUs (AMD EPYC).", "VASP, rev-vdW-DF2 relaxation in a fixed cell for the elastic constants, 2 runs (2 atoms, 432 k-points, 1 step): 20 to 21 s each on 16 vCPUs (AMD EPYC).", "Together these used 11 vCPU-minutes."]}}